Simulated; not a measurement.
{"formula": "LiBaAs", "space_group": "P-6m2", "property": "point defect", "of": {"defect": "interstitial Li"}, "method": {"name": "HSE06 supercell at one k-point, with the atoms held where r²SCAN+rVV10 left them after a search in PBEsol, and corrected for its size", "program": "VASP 6.6.1, with our DFT code for the band gap and the permittivities, and pydefect 0.10.1 for the correction"}, "notes": ["Charges from +1 to −1 were calculated, in a supercell of 48 atoms whose images lie 11.9 Å apart. There, at one mean-value k-point, away from Γ, VASP relaxed seven defect structures with PBEsol, and then, with r²SCAN+rVV10, the best at each charge that the defect held. A relaxation stops, often at its first step in the second functional, once it is predicted to gain under 4 meV more in the first or 8 meV in the second, and that gain is counted. One that runs out of steps may have up to 50 meV left. The size correction (after Kumagai and Oba) uses a static permittivity of 14 to 31 by axis.", "Each charge's spin was chosen at a k-point that splits degenerate levels, and in PBEsol unless another came close there, so a higher one may be the true one. Only its likeliest places were calculated, so a lower one may have been missed. Only the nearest neighbours are listed, so longer bonds may be left out.", "The remaining notes are on the crystal's structure and ground state.", "A real form can lie above another if it is made at high pressure or temperature. DFT can also misrank two forms, as r²SCAN puts rutile above anatase, and hcp Co above bcc."], "caution": "Some of these results are doubtful; see the notes after them.", "structure": {"cell": {"a": 4.506, "c": 4.571}, "sites": [["Li", "1a", 0, 0, 0], ["Ba", "1d", "1/3", "2/3", 0.5], ["As", "1e", "2/3", "1/3", 0]], "relaxed_in": "r²SCAN+rVV10", "starting_structure": "a calculated one from the Materials Project"}, "values": {"host_band_gap_eV": 1.22, "stable_charges": [1, 0], "further_charges_may_be_stable": true, "transition_levels": [{"charges": "+1/0", "above_valence_band_eV": 0.95, "below_conduction_band_eV": 0.27}]}, "ground_state": {"method": "r²SCAN+rVV10", "program": "our DFT code", "energy_above_hull_meV_per_atom": 44, "magnetic_order": "none"}, "notes_on_the_results": {"notes": ["VASP then ran HSE06 on three of the defect's structures and on the perfect cell, with the atoms held. Those are the states that were stable in r²SCAN or might become so, and the hybrid hasn't tested any other charge. The valence-band top is the perfect cell's highest level, moved by r²SCAN's step from its k-point to the true top, and the gap of 1.2 eV is HSE06's by our DFT code.", "The study in r²SCAN has these doubts. A charge more negative than 0 would be unusual for this defect, and isn't counted. Whether a charge more negative than 0 is stable isn't known, since that turns on an energy that this method can't give. The hybrid ran only on its structures, so a level beside a charge of −1 isn't settled here either.", "As the Fermi level rises through the gap, the defect's charge seems to go from +1 to 0, then −1. (+1/0) lies 0.95 eV above the valence-band top and 0.27 eV below the conduction-band bottom. (0/−1) isn't settled, and came out 1.15 eV above the valence-band top and 0.07 eV below the conduction-band bottom.", "Counting from the valence-band top, the study from r²SCAN+rVV10's energies, in the same gap, has (+1/0) at 0.91 eV; (0/−1) at 1.09 eV. Not all of that study's levels are settled.", "At a charge of +1, it has 2 As at 2.31 Å. At a charge of 0, with one unpaired electron and 37% of the atoms' spin on two Ba and one Li, it has 2 As at 2.37 Å and 1 Ba at 2.83 Å. At a charge of −1, with two unpaired electrons and 44% of the atoms' spin on three Ba and one Li, it has 2 As at 2.41 Å and 3 Ba at 2.87 to 2.93 Å.", "At a charge of −1 the defect has more electrons than its kind usually holds. The extra electrons may be trapped on the host's atoms beside it, and no run shows whether they would be lower if trapped far away.", "The remaining notes are on the crystal's structure and ground state.", "The crystal lies 44 meV per atom above another structure of this formula, one built by analogy with a form of LiBaP, in space group P6_3/mmc.", "At its size, the gap in r²SCAN+rVV10 is typically 20 to 40% too narrow, by our tests, and can be under half the real one."], "on_the_method": {"known_error": "This sort of defect wasn't checked systematically, but donors' levels deeper than 0.1 eV were 0.3 eV from measured ones on average, and anion vacancies' 0.5 eV."}}, "run_times": {"this_property": ["Our DFT code, r²SCAN single point, 2 runs (3 atoms): 7 s (5×5×5 k-mesh) and 7 s (8×8×8 k-mesh) on 4 vCPUs (AMD EPYC).", "Our DFT code, r²SCAN single point with band energies, 2 runs (3 atoms, 7×7×7 k-mesh): 7 s (bands at 3 k-points) and 11 s (bands at 133 k-points) on 4 vCPUs (AMD EPYC).", "Our DFT code, HSE06 single point with band energies (3 atoms, 6×6×6 k-mesh, bands at 1 k-point): 21 s on 16 vCPUs (AMD EPYC).", "Our DFT code, r²SCAN single point with band energies (3 atoms, 7×7×7 k-mesh, bands at 4 k-points): 8 s on 4 vCPUs (Intel Xeon).", "Our DFT code, r²SCAN DFPT Γ-point phonons, permittivity and Born charges with their ground state (3 atoms, 7×7×7 k-mesh, further k-points of its own for the field's response): 59 s on 4 vCPUs (Intel Xeon).", "pydefect, finite-size charge corrections, 10 runs: 2 to 3 s each on 4 vCPUs (AMD EPYC), summing to 22 s.", "Its runs, timed or not, include those on the perfect crystal, and the semilocal search for the defect's structures."]}}